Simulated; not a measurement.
{"formula": "Ce6Si4S17", "space_group": "P-1", "property": "the gap in a hybrid made for molecules, with unscreened exchange at long range", "method": {"name": "a long-range corrected hybrid, starting from the crystal as relaxed in r²SCAN", "program": "dft", "settings": {"hybrid": "CAM-B3LYP"}, "run_in": "CAM-B3LYP", "as_run": ["The DFT code calculated the crystal as relaxed in r²SCAN, with no atom moved and in its magnetic order, in CAM-B3LYP, which has 19% exact exchange at short range and 65% at long range, with parameters fitted to molecules."], "in_general": "CAM-B3LYP (Yanai et al., 2004) and LC-ωPBE (Vydrov and Scuseria, 2006) lack a crystal's screening. Spin–orbit coupling and zero-point motion are left out. Allowing for those, in our tests CAM-B3LYP's gaps were 1 to 3 eV too wide in semiconductors and main-group oxides, and LC-ωPBE's 4 to 5, reaching 5 and 7 with partly filled d shells. CAM-B3LYP was within about 1 eV in alkali halides and alkaline-earth fluorides. The DFT code gives the levels and the moments. Our own scripts find the band edges, taking levels between the k-mesh's points from a like hybrid of shorter range."}, "notes": ["The DFT code calculated the crystal as relaxed in r²SCAN, with no atom moved and in its magnetic order, in CAM-B3LYP, which has 19% exact exchange at short range and 65% at long range, with parameters fitted to molecules."], "structure": {"cell": {"a": 9.004, "b": 10.058, "c": 14.372, "alpha": 82.14, "beta": 86.82, "gamma": 89.3}, "sites": [["Ce", "2i", 0.0209, 0.2692, 0.4591], ["Ce", "2i", 0.0826, 0.5804, 0.1668], ["Ce", "2i", 0.1057, 0.8827, 0.8176], ["Ce", "2i", 0.3311, 0.9124, 0.342], ["Ce", "2i", 0.3686, 0.5671, 0.6759], ["Ce", "2i", 0.4472, 0.2376, 0.0009], ["Si", "2i", 0.231, 0.9384, 0.0985], ["Si", "2i", 0.2488, -0.0021, 0.5842], ["Si", "2i", 0.2513, 0.5589, 0.9241], ["Si", "2i", 0.2741, 0.5586, 0.3938], ["S", "2i", 0.0101, 0.8737, 0.1141], ["S", "2i", 0.0152, 0.9934, 0.6232], ["S", "2i", 0.0424, 0.6474, 0.9524], ["S", "2i", 0.0696, 0.6445, 0.7219], ["S", "2i", 0.1063, 0.7003, 0.3456], ["S", "2i", 0.1861, 0.4819, 0.5314], ["S", "2i", 0.2482, 0.1133, 0.1667], ["S", "2i", 0.2568, 0.3858, 0.8521], ["S", "2i", 0.2945, 0.8072, 0.5408], ["S", "2i", 0.2983, 0.4112, 0.3039], ["S", "2i", 0.3084, 0.1316, 0.4632], ["S", "2i", 0.3212, 0.9814, 0.9572], ["S", "2i", 0.3395, 0.4999, 0.0569], ["S", "2i", 0.3557, 0.0256, 0.7061], ["S", "2i", 0.3666, 0.7839, 0.1657], ["S", "2i", 0.3833, 0.7097, 0.8402], ["S", "2i", 0.4809, 0.6539, 0.3943]], "relaxed_in": "r²SCAN", "starting_structure": "a measured one from the Crystallography Open Database"}, "values": {"band_gap_by_CAM-B3LYP_in_eV": 6.52}, "notes_on_the_results": {"notes": ["Band gap (CAM-B3LYP): 6.52 eV, indirect, from the zone-boundary point k = (0, 0.5, 0.5) to the zone-boundary point k = (0.5, 0.5, 0.5). Both edges belong to the majority spin. The least direct gap within one spin is 6.56 eV, at a point near k = (−0.25, 0.5, 0.25). r²SCAN's own gap is 0.58 eV, and direct, at Γ. Here k is in the reciprocal axes of the conventional cell.", "Moments in CAM-B3LYP: Ce1 0.98 (0.98 before), Ce2 0.99 (0.99 before), Ce3 0.99 (1.00 before), Ce4 0.99 (1.00 before), Ce5 0.98 (1.00 before), Ce6 0.98 (1.00 before) μB, with a net moment of 2.00 μB per formula unit."]}, "run_times": {"this_calculation": ["CAM-B3LYP single point, with its SCF unconverged, 2 runs (54 atoms, 4 k-points, spin-polarised): 3.0 to 5.2 min each on 32 vCPUs (AMD EPYC).", "PBEsol+U single point, with its SCF unconverged, 2 runs (54 atoms, 4 k-points, spin-polarised): 7.7 to 25 min each on 16 vCPUs (AMD EPYC).", "PBEsol+U single point, 2 runs (54 atoms, 4 k-points, spin-polarised): 43 s to 25 min each on 16 vCPUs (AMD EPYC).", "PBEsol+U search for the lowest filling of the orbitals (54 atoms, 4 k-points, spin-polarised, light settings): 17 min on 16 vCPUs (AMD EPYC).", "CAM-B3LYP single point (54 atoms, 4 k-points, spin-polarised): 3.9 h on 32 vCPUs (Intel Xeon).", "The DFT code, double-range-separated hybrid single point with band energies (54 atoms, 4 k-points, bands at 6 k-points, spin-polarised): 2.7 h on 32 vCPUs (Intel Xeon).", "Together these used 235 vCPU-hours."]}}